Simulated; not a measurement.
{"formula": "Ca2Pd6Si3", "space_group": "P-62m", "property": "relaxed structure and formation energy", "method": {"name": "r²SCAN", "program": "dft", "known_error": "On alloys and other crystals with few anions or none in our tests, it missed measured formation enthalpies by 0.05 eV per atom and volumes by 1.5% on average. Its competing phases and elements may have used any of our builds. Put on one zero, their energies agreed within 0.13 meV per atom in nine of ten, but about one magnetic run in fifty ended in another state."}, "notes": ["A learned potential took the relaxation's first steps, and DFT finished it. No distortion of lower symmetry was looked for, except any that an order of spins or orbitals brings, so the crystal may be unstable against one.", "The hull is built from a list of measured and predicted phases of these elements, in the same method. Most of those were relaxed by a learned potential and then loosely by DFT, which in a few left the potential's cell as it was.", "In our tests the cohesive energies of 22 transition metals missed by 0.4 eV per atom on average, and a compound carries its elements' errors in proportion.", "The states at the Fermi level are averaged over about 0.1 eV.", "A label such as Pd1 counts that element's sites, in the structure's order.", "The formation energy is relative to fcc Ca, fcc Pd (ferromagnetic in r²SCAN, unlike the real metal; the moments lower that metal by about 10 meV per Pd atom) and diamond Si.", "Our list of phases has no other structure of this formula, so none was compared."], "structure": {"cell": {"a": 7.308, "c": 4.186}, "sites": [["Ca", "2c", "1/3", "2/3", 0], ["Pd", "3f", 0.2149, 0, 0], ["Pd", "3g", 0.695, 0, 0.5], ["Si", "3g", 0.3692, 0, 0.5]], "relaxed_in": "r²SCAN", "before_relaxation": {"source": "a calculated one from the Alexandria database", "space_group": "P-62m", "cell": {"a": 7.348, "c": 4.232}, "sites": [["Ca", "2c", "1/3", "2/3", 0], ["Pd", "3f", 0.2148, 0, 0], ["Pd", "3g", 0.6937, 0, 0.5], ["Si", "3g", 0.3685, 0, 0.5]]}}, "values": {"formation_energy_eV_per_atom": -0.733, "energy_above_hull_meV_per_atom": 78, "cohesive_energy_eV_per_atom": 4.62, "band_gap_eV": 0.0, "states_at_fermi_level_per_eV_per_atom": 0.37, "unenhanced_sommerfeld_coefficient_mJ_per_K2_per_mol_of_atoms": 0.87, "density_g_per_cm3": 6.89, "volume_Å3_per_atom": 17.6, "magnetic_order": "none", "dimensions_of_bonding": 3, "is_polar": false, "nearest_neighbours_Å": {"Pd–Si": 2.38, "Ca–Pd": 2.97}, "neighbours": {"Ca": "9 Pd (3 at 2.97 and 6 at 3.30 Å) and 6 Si at 3.12 Å", "Pd1": "2 Si at 2.38 Å (123° apart), 6 Pd (2 at 2.72 and 4 at 2.88 Å) and 2 Ca at 2.97 Å", "Pd2": "3 Si (1 at 2.38 and 2 at 2.50 Å), 4 Pd at 2.88 Å and 4 Ca at 3.30 Å", "Si": "5 Pd (3 at 2.38 and 2 at 2.50 Å) and 4 Ca at 3.12 Å"}, "lowest_mixture_of_other_formulas": [{"formula": "Ca2Pd7Si4", "space_group": "Pmn2_1", "share_of_atoms": 0.498, "formation_energy_eV_per_atom": -0.803, "structure_is_by_analogy": true}, {"formula": "CaPd2Si", "space_group": "Pnma", "share_of_atoms": 0.364, "formation_energy_eV_per_atom": -0.846, "structure_is_from": "OQMD"}, {"formula": "Ca3Pd20Si6", "space_group": "Fm-3m", "share_of_atoms": 0.139, "formation_energy_eV_per_atom": -0.747, "structure_is_from": "Alexandria"}], "energy_above_that_mixture_meV_per_atom": 78}, "notes_on_the_results": {"notes": ["No lower state came from starting with parallel spins."]}, "run_times": {"relaxation_and_ground_state": ["The learned potential PET-MAD, first guess at the structure, which DFT may not use (11 atoms): 12 s on 4 vCPUs (Intel Xeon).", "r²SCAN single point, 5 runs (11 atoms): from 16 s (225 k-points, light settings) to 33 s (588 k-points) on 4 vCPUs (Intel Xeon), summing to 2.1 min.", "r²SCAN relaxation (11 atoms, 225 k-points, 5 steps): 25 s on 4 vCPUs (Intel Xeon).", "r²SCAN single point with band energies (11 atoms, 360 k-points, bands at 120 k-points): 18 s on 16 vCPUs (Intel Xeon).", "Together these used 16 vCPU-minutes."]}}